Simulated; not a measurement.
{"formula": "Re2Al", "space_group": "I4/mmm", "property": "relaxed structure and ground state", "method": {"name": "revPBE", "program": "dft", "in_general": "The crystal is relaxed with density functional theory in a plane-wave PAW code, using revPBE, a GGA functional, with spin. DFT starts from a learned potential's guess (PET-MAD or PET-OMat) where that lies near the starting structure, and from the starting structure too where the guess goes far. A few collinear magnetic orders are tried wherever a moment survives, and the relaxation keeps the starting symmetry unless such an order lowers it. All this is at 0 K, for perfectly ordered crystals, without zero-point energy, spin–orbit coupling, a Hubbard U or long-range dispersion forces."}, "structure": {"cell": {"a": 3.007, "c": 9.69}, "sites": [["Re", "4e", 0, 0, 0.3307], ["Al", "2a", 0, 0, 0]], "relaxed_in": "revPBE", "starting_structure": "a calculated one from the Materials Project", "before_relaxation": {"space_group": "I4/mmm", "cell": {"a": 2.994, "c": 9.54}, "sites": [["Re", "4e", 0, 0, 0.331], ["Al", "2a", 0, 0, 0]]}}, "values": {"volume_Å3_per_atom": 14.6, "density_g_per_cm3": 15.14, "formation_energy_eV_per_atom": -0.242, "band_gap_eV": 0.0, "magnetic_order": "none"}, "notes_on_the_results": {"notes": ["Relaxed Re₂Al: space group I4/mmm, 3 atoms in the primitive cell, 14.60 Å³ per atom, 15.14 g/cm³", "Neighbours: Re has 9 Re (4 at 2.64, 4 at 3.01 and 1 at 3.28 Å) and 4 Al at 2.69 Å [1 more Al at 3.20 Å]. Al has 8 Re at 2.69 Å and 4 Al at 3.01 Å.", "Formation energy: −0.242 eV per atom, from hcp Re (space group P6_3/mmc) and fcc Al (space group Fm-3m).", "Magnetism: no moments. No lower state came from starting with parallel spins.", "Band gap (revPBE): none, so it is a metal. The density of states at the Fermi level, averaged over about 0.1 eV, is 0.49 per eV per atom."]}, "run_times": {"this_calculation": ["revPBE single point, 4 runs (3 atoms): from 4 s (800 k-points, light settings) to 7 s (800 k-points, spin-polarised, light settings) on 4 vCPUs (Intel Xeon), summing to 22 s.", "revPBE relaxation, 2 runs (3 atoms): 5 s (972 k-points, 6 steps) and 20 s (6,561 k-points, 5 steps) on 4 vCPUs (Intel Xeon).", "revPBE single point with band energies (3 atoms, 972 k-points, bands at 387 k-points): 9 s on 4 vCPUs (Intel Xeon).", "Together these used 3.7 vCPU-minutes."]}}